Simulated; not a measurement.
{"formula": "Ga7BN8", "space_group": "Cm", "property": "point defect", "of": {"defect": "N on B's site"}, "method": {"name": "r²SCAN supercell at one k-point, searched from several starting structures in PBEsol, corrected for its size, and set against HSE06's band edges, with the energies of the states that are stable or nearly so from a larger supercell of 128 atoms", "program": "VASP 6.6.1, with our DFT code for the band edges and the permittivity, and pydefect 0.10.1 for the correction", "known_error": "This sort of defect wasn't checked systematically, but donors' levels deeper than 0.1 eV were 0.4 eV from measured ones on average, and anion vacancies' 0.6 eV; formation energies were 0.5 eV off for Schottky and Frenkel pairs, nearly all in halides, and a like calculation of neutral oxygen vacancies was 0.8 eV off; those tests had no larger supercell."}, "notes": ["Charges from +2 to −2 were calculated, in a supercell of 64 atoms whose images lie 9.6 Å apart. There, at one mean-value k-point, away from Γ, VASP relaxed 22 defect structures with PBEsol, and then, with r²SCAN, the best at each charge that the defect held. A relaxation stops, often at its first step in the second functional, once it is predicted to gain under 4 meV more in the first or 8 meV in the second, and that gain is counted. One that runs out of steps may have up to 50 meV left. The size correction (after Kumagai and Oba) uses a static permittivity of 10.2 to 10.7 by axis.", "The remaining notes are on the crystal's structure and ground state.", "The gap in r²SCAN is typically 20 to 30% too narrow, by our tests."], "caution": "Some of these results are doubtful; see the notes after them.", "values": {"host_band_gap_eV": 3.4, "stable_charges": [2, 1, 0, -1, -2], "transition_levels": [{"charges": "+2/+1", "above_valence_band_eV": 0.81, "below_conduction_band_eV": 2.58}, {"charges": "+1/0", "above_valence_band_eV": 1.05, "below_conduction_band_eV": 2.35}, {"charges": "0/-1", "above_valence_band_eV": 2.09, "below_conduction_band_eV": 1.31}, {"charges": "-1/-2", "above_valence_band_eV": 3.06, "below_conduction_band_eV": 0.33}], "formation_energy_with_fermi_level_at_valence_band_top_eV": {"+2": 4.35, "+1": 5.16, "0": 6.21, "-1": 8.3, "-2": 11.36}, "formation_energy_with_fermi_level_in_mid_gap_eV": 6.21, "growth_for_these_energies": {"favours_the_defect": "most", "chemical_potentials_from_elements_at_0_K_eV": {"N": -1.03, "B": -1.73}, "in_equilibrium_with": ["the phases into which the crystal would decompose, in its place", "N₂ gas at 1000 K and 1 bar", "solid GaN from the Materials Project"]}, "opposite_growth": {"chemical_potentials_from_elements_at_0_K_eV": {"N": -1.31, "B": -1.45}, "in_equilibrium_with": ["the phases into which the crystal would decompose, in its place", "elemental Ga", "solid BN from the Materials Project"], "adds_to_formation_energy_eV": 0.55}, "unpaired_electrons": {"+2": 0, "+1": 1, "0": 0, "-1": 1, "-2": 0}, "capture_of_a_carrier": {"charge_before": -1, "captures": "hole", "zero_phonon_line_eV": 2.09, "relaxation_energy_eV": 0.9, "mean_phonon_energy_meV": 56, "huang_rhys_factor": null, "classical_barrier_to_nonradiative_capture_eV": 0.39, "emission_peak_if_radiative_eV": 1.18, "emission_width_at_300_K_eV": 0.59}}, "structure": {"cell": {"a": 10.127, "b": 6.215, "c": 7.377, "beta": 133.1}, "sites": [["Ga", "2a", 0, 0, 0], ["Ga", "2a", 0.0972, 0, 0.6761], ["Ga", "2a", 0.5184, 0, 0.0025], ["Ga", "4b", 0.2661, 0.2506, 0.5136], ["Ga", "4b", 0.3446, 0.2446, 0.1737], ["B", "2a", 0.5934, 0, 0.6744], ["N", "2a", 0.3287, 0, 0.0038], ["N", "2a", 0.4301, 0, 0.6711], ["N", "2a", 0.792, 0, 0.9683], ["N", "2a", 0.9101, 0, 0.6752], ["N", "4b", 0.0777, 0.2775, 0.5267], ["N", "4b", 0.1548, 0.2452, 0.1754]], "relaxed_in": "r²SCAN", "starting_structure": "an ordered model of a disordered alloy, made by putting other elements into a structure from the Materials Project or the Crystallography Open Database and relaxing it with the learned potential PET-OMat"}, "ground_state": {"method": "r²SCAN", "program": "our DFT code", "energy_above_hull_meV_per_atom": 136, "magnetic_order": "none"}, "notes_on_the_results": {"notes": ["Aligned by the mean electrostatic potential, HSE06's valence-band top lies 0.57 eV below r²SCAN's, and its conduction-band bottom 0.30 eV above r²SCAN's, whose gap is 2.53 eV with the supercell's settings. Unless it is said below, a deep level stays put while those edges move, so its depth changes by that edge's shift.", "With r²SCAN, VASP also relaxed the states that are stable or nearly so in a larger supercell, of 128 atoms whose images lie 11.9 Å apart, and corrected them likewise. That changed their energies by +0.25 eV at +2, +0.12 eV at +1, +0.12 eV at 0, +0.29 eV at −1 and +0.37 eV at −2. The results include those changes, while the structures, the relaxation that follows a capture and any other state's energy are the first cell's. Counting from the valence-band top, the first cell alone gave (+2/+1) at 0.94 eV; (+1/0) at 1.05 eV; (0/−1) at 1.91 eV; (−1/−2) at 2.99 eV. A still larger cell might move (+2/+1), (0/−1) and the formation energy by up to as much again, either way.", "At a charge of +2, it has 3 N at 1.36 to 1.40 Å, where B had 4 N at 1.64 to 1.70 Å (of which 1 N is now 2.86 Å away), and lies 0.6 Å off the site. At a charge of +1, with one unpaired electron and 49% of the atoms' spin on one N, it has 3 N at 1.44 to 1.47 Å, where B had 4 N at 1.64 to 1.70 Å (of which 1 N is now 2.79 Å away), and lies 0.5 Å off the site. At a charge of 0, it has 2 N at 1.39 Å, where B had 4 N at 1.64 to 1.70 Å (of which 2 N are now 2.55 to 2.70 Å away), and lies 0.4 Å off the site, and one N atom has moved 0.8 Å away from the defect's site. At a charge of −1, with one unpaired electron and 67% of the atoms' spin on one N, it has 2 N at 1.46 Å, where B had 4 N at 1.64 to 1.70 Å (of which 2 N are now 2.78 to 2.92 Å away), and lies 0.6 Å off the site, and one N atom has moved 1.1 Å away from the defect's site. At a charge of −2, it has 2 N at 1.52 to 1.57 Å, where B had 4 N at 1.64 to 1.70 Å (of which 2 N are now 2.84 to 3.03 Å away), and lies 0.7 Å off the site, and one N atom has moved 1.2 Å away from the defect's site.", "These energies put the crystal 136 meV per atom above its competing phases of other formulas, so it is taken as level with them, which narrows the chemical potentials' range or fixes them.", "At a charge of −1 the defect can capture a hole from the valence-band top, which frees 2.09 eV. The atoms then move, by 6.4 amu^½ Å in mass-weighted distance, and give 0.90 eV to phonons, so the emission peaks at 1.18 eV. Of that relaxation, 0.17 eV is the correction for the cell's size, mostly for the ions' polarisation beyond it. The motion and its forces are only those within the cell. By the forces that set off that motion, the phonons' mean energy is 56 meV, and so the Huang–Rhys factor is 16. That makes the band 0.53 eV wide at half its height in the cold, and 0.59 eV at 300 K. The two states' parabolas cross 0.39 eV up, which is the classical barrier to capture without light. Any error in HSE06's gap passes into these energies. Stiff modes rule the phonons' mean energy, and far softer ones the atoms' motion, so that Huang–Rhys factor can't be trusted. In our tests in GaN, this method's emission peaks were 0.15 to 0.9 eV too low.", "N₂ is taken as no richer than at 1000 K and 1 bar, and all else is at 0 K. No growth is in equilibrium with so unstable a crystal. Its own atoms' chemical potentials are on average 0.14 eV higher than those that are used, and one element's may be several times that, which would shift the formation energies, but not the levels.", "The charge +1 is stable by only 0.12 eV, which is within this method's error, so it may not be stable at all. Only the nearest neighbours are listed, so longer bonds may be left out. HSE06 often makes so wide a gap too narrow, by a few tenths of an eV or, in the widest, by over 2 eV, so levels may lie further from one edge or both than is given, and one just inside the true gap may be missed. The edges' error also passes into the formation energies of charged states, and of those with a shallow or localised carrier."]}, "run_times": {"this_property": ["Our DFT code, r²SCAN single point (16 atoms, 63 k-points): 9 s on 4 vCPUs (AMD EPYC 9R45).", "Our DFT code, HSE06 single point with band energies (16 atoms, 63 k-points, bands at 2 k-points): 90 s on 16 vCPUs (AMD EPYC).", "Our DFT code, r²SCAN single point with band energies (16 atoms, 108 k-points, bands at 4 k-points): 35 s on 4 vCPUs (Intel Xeon).", "Our DFT code, r²SCAN DFPT Γ-point phonons, permittivity and Born charges with their ground state (16 atoms, 100 k-points, further k-points of its own for the field's response): 64 s on 16 vCPUs (AMD EPYC).", "pydefect, finite-size charge corrections, 24 runs: 2 to 3 s each on 4 vCPUs, summing to 55 s.", "Its runs, timed or not, include those on the perfect crystal, and any on an element, but not those behind its hull of competing phases."]}}